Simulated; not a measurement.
{"formula": "MgV4O4(PO4)4", "space_group": "P-1", "property": "band gap and magnetic moments under pressure", "method": {"name": "r²SCAN+U (U = 1 eV on V), from cells of slightly less and more volume with the shape and atoms relaxed, at 0 K", "program": "dft", "known_error": "In our tests of r²SCAN on nine mostly stiff crystals without moments, the gap's dE/d ln V was on average 1.0 eV from the measured one and its dE/dP 7 meV per GPa, though a soft crystal's error per GPa can be many times that, and those tests say nothing of a magnet's slopes."}, "notes": ["The remaining notes are on the crystal's structure and ground state.", "r²SCAN+U can choose the wrong magnetic order, or give one to a crystal that really has none.", "A U can give moments to a compound with one d electron that really has none, as it does the metal SrVO₃, and VO₂, whose ions really pair."], "caution": "Some of these results are doubtful; see the notes after them.", "structure": {"cell": {"a": 5.15, "b": 7.225, "c": 10.042, "alpha": 99.47, "beta": 104.2, "gamma": 109.72}, "sites": [["Mg", "1a", 0, 0, 0], ["V", "1b", 0, 0, 0.5], ["V", "1c", 0, 0.5, 0], ["V", "2i", 0.2123, 0.2712, 0.2709], ["P", "2i", 0.1399, 0.4408, 0.7076], ["P", "2i", 0.4606, 0.0566, 0.7951], ["O", "2i", 0.0187, 0.785, 0.375], ["O", "2i", 0.0449, 0.4444, 0.3446], ["O", "2i", 0.1023, 0.3192, 0.0818], ["O", "2i", 0.1949, 0.4587, 0.8674], ["O", "2i", 0.1937, 0.9793, 0.8447], ["O", "2i", 0.2109, 0.1686, 0.4153], ["O", "2i", 0.351, 0.0682, 0.1727], ["O", "2i", 0.3503, 0.027, 0.6332], ["O", "2i", 0.3547, 0.718, 0.1279], ["O", "2i", 0.4287, 0.5198, 0.6766]], "relaxed_in": "r²SCAN+U (U = 1 eV on V)", "starting_structure": "a calculated one from the Alexandria database"}, "values": {"gap_slope_with_pressure_meV_per_GPa": -21.5, "gap_slope_with_log_volume_eV": 2.21, "least_direct_gap_slope_with_log_volume_eV": null, "log_moment_slope_with_log_volume": -0.17, "hydrostatic_bulk_modulus_GPa": 103}, "ground_state": {"method": "r²SCAN+U", "program": "dft", "energy_above_hull_meV_per_atom": 62, "band_gap_eV": 0.3, "magnetic_order": "ferromagnetic", "kind_of_order_is_decided_in_this_method": false}, "notes_on_the_results": {"notes": ["With 1% less and more volume (steps of 0.01 in ln V), and the shape and atoms relaxed, in the same magnetic order, the pressure changes by +1.02 and −1.03 GPa, which is a bulk modulus of 103 GPa. Each 1% of volume changes a by 0.40%, b by 0.27% and c by 0.34%, and the angles too.", "The r²SCAN+U gap changes by −24 meV when squeezed and by +20 meV when stretched, so dE/d ln V is 2.21 eV and dE/dP is −21.5 meV per GPa.", "The least direct gap changes by −8 meV when squeezed and by +2 meV when stretched. Those make no single slope. The squeezed side alone gives a dE/d ln V of 0.76 eV and the stretched side 0.19, and neither counts as a result.", "The integral of the spin density's size, which is 0.10 μB per atom, changes by +0.26% when squeezed and by −0.09% when stretched, so d ln m/d ln V is −0.17. The net moment doesn't change.", "The remaining notes are on the crystal's structure and ground state.", "The magnetic order is undecided, since the lowest states are too close to rank with confidence."]}, "run_times": {"this_property": ["r²SCAN+U relaxation in a fixed cell, 11 runs (29 atoms, 120 k-points, spin-polarised): from 77 s (4 steps) to 3.2 min (9 steps) on 16 vCPUs (AMD EPYC), summing to 25 min.", "r²SCAN+U single point with band energies, 3 runs (29 atoms, 120 k-points, bands at 272 k-points, spin-polarised): 63 to 86 s each on 16 vCPUs (AMD EPYC), summing to 3.7 min.", "Together these used 7.8 vCPU-hours."]}}